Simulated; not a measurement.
{"compound": "Ta2(C3H9NSi)2(NMe2)6", "formula": "C18H54N8Si2Ta2", "g_per_mol": 800.8, "ligands_with_charges_guessed_from_their_bond_lengths": {"C3H9NSi": "C[Si](C)(C)[N-2], bound by 1 N to 2 metal atoms", "NMe2": "C[N-]C, bound by 1 N"}, "crystal": "The start is a measured structure (at 168 K, Bhavna Sharma et al., 2012, doi:10.1021/ic2021676; COD 4327901). As it's used here, it's in P-1 and is made of molecules, with 6 C18H54N8Si2Ta2 in a primitive cell.", "method": "Plane-wave PAW DFT in VASP 6.6.1, at 520 eV, without spin–orbit coupling. rev-vdW-DF2 relaxed the crystal, with its cell and in its starting symmetry unless a mode at Γ proved clearly unstable, and the free molecule. r²SCAN-D4, r²SCAN+rVV10 and, in all but the dearest crystals, PBE0-D4 are single points on those structures. The compound is taken to stay this crystal and to evaporate whole: melting, other crystal forms, the loss of a ligand and decomposition weren't calculated, so a value doesn't show that it can be sublimed. Each molecule is in a cube that keeps it over 9 Å from its images, with a dipole correction. The crystal's k-mesh is 1×1×1 for its energies, in a primitive cell of 17.3×17.4×18.7 Å, and repeats over at least 10.5 Å for its relaxation. PBE0's exact exchange is cut off at 7 Å in both phases. No other size of molecule was tried in the vapour. Its vibrations weren't calculated, so it has no vapour pressure, and the crystal's stability is untested.", "known_errors": ["In a check against measurements, rev-vdW-DF2 met our marks for enthalpies and temperatures, but missed our mark for changes between like compounds. They're mostly halides, carbonyls, cyclopentadienyls and β-diketonates, with no amide or alkoxide. Some vibrations, single points and gases' shapes were redone after its first scores.", "On 69 measured crystals the enthalpy's mean error was 13% in rev-vdW-DF2, 13% in r²SCAN-D4, 19% in r²SCAN+rVV10 and 11% in PBE0-D4, with biases of +8%, +3%, +17% and +3%. Part of that is the measurements', as two of one compound differ by 13% on average, in the 39 that have several. In rev-vdW-DF2 the change between 92 like pairs was off by 14 kJ/mol (81% of its mean size), with the right sign in 40 of the 53 changes of 10 kJ/mol or more.", "On 29, the kelvins at which a measured pressure is reached were off by 8%, 12%, 8% and 12%, in that order of methods, and the pressures by a mean 1.0, 1.6, 1.0 and 1.7 powers of ten. For the 16 metal-organics, hypothetical packings included, log10 of the calculated pressure over the measured one averaged +1.2, +1.9, +0.1 and +2.4, and 9 M(acac)3's entropies of sublimation were 12 to 20% too high, which r²SCAN+rVV10's high enthalpies offset.", "Hypothetical packings were off by 24% in 25 enthalpies and 15% in 6 temperatures, in rev-vdW-DF2. The worst temperature, ZrBr4's, was off by -44%.", "A second DFT program, our DFT code, repeated 44 early crystals' static energies on the same structures. It differed by a mean 1.5% in r²SCAN+rVV10, but was always lower in rev-vdW-DF2: by 4 to 7% for compounds with carbon, and by up to 18% for halides.", "In small crystals, 680 eV (six tested) or finer grids (five) moved the static energies by 0.6% at most. Another 3 Å on the least vacuum and the mesh's least repeat (eleven) moved them by up to 0.3%, or 2% in SbI3. A larger cell for the vibrations moved six crystals' entropies by up to 1.6%, and their lowest optical modes by up to 7%, but in 39 whose first cell had forces of over 0.04 eV/Å it moved the entropy by up to 6%, and in 17 of those a low mode by 10 to 58%. ", "For a random 30 early molecules of over 35 atoms, a longer search of the gas's shapes, from another seed, gained at most 0.6 kJ/mol (0.3% of the static energy). "], "spin": {"net_unpaired_electrons": "0", "about": "No other spin of the crystal's own molecule was calculated. The monomer's spin was chosen separately."}, "sublimation": [{"change": "Ta2(C3H9NSi)2(NMe2)6, crystal → Ta2(C3H9NSi)2(NMe2)6, gas", "static_energy_kJ_per_mol": {"rev-vdW-DF2": 138.5, "r²SCAN-D4": 121.1, "r²SCAN+rVV10": 144.5, "PBE0-D4": 112.0, "range": "32.5 kJ/mol, 25% of their mean size"}, "enthalpy_at_298_K_kJ_per_mol_guessed_as_2RT_less": {"rev-vdW-DF2": 133.6, "r²SCAN-D4": 116.2, "r²SCAN+rVV10": 139.6, "PBE0-D4": 107.0, "range": "32.6 kJ/mol, 26% of their mean size"}}, {"change": "1/2 Ta2(C3H9NSi)2(NMe2)6, crystal → TaC9H27N4Si (the monomer), gas", "static_energy_kJ_per_mol": {"rev-vdW-DF2": 136.7, "r²SCAN-D4": 123.9, "r²SCAN+rVV10": 143.6, "PBE0-D4": 117.3, "range": "26.3 kJ/mol, 20% of their mean size"}, "enthalpy_at_298_K_kJ_per_mol_guessed_as_2RT_less": {"rev-vdW-DF2": 131.7, "r²SCAN-D4": 119.0, "r²SCAN+rVV10": 138.6, "PBE0-D4": 112.3, "range": "26.3 kJ/mol, 21% of their mean size"}}], "parts_of_the_first_static_energy_kJ_per_mol": {"parting_the_rigid_molecules_in_rev-vdW-DF2": 142.1, "their_relaxing_in_the_gas_in_rev-vdW-DF2": -3.6, "the_D4_term_of_r²SCAN-D4": 88.0, "the_D4_term_of_PBE0-D4": 132.2}, "in_rev-vdW-DF2": {"mean_bonds_Å": {"measured": {"Ta–N": 2.025, "Ta to Ta (bridged, and perhaps no bond)": 3.166}, "relaxed_crystal": {"Ta–N": 2.041, "Ta to Ta (bridged, and perhaps no bond)": 3.166}, "gas": {"Ta–N": 2.041, "Ta to Ta (bridged, and perhaps no bond)": 3.164}}, "crystal": {"density_g_per_cm3": 1.721, "short_contacts_between_molecules_Å": {"H···H": 2.12, "C···H": 2.76, "C···C": 3.33}, "space_group": "P-1", "hall_symbol": "-P 1", "cell_Å_and_degrees": [17.293, 17.35, 18.731, 81.089, 71.957, 60.183], "fractional_sites": "Ta 0.6706 0.2331 0.2999; Ta 0.5652 0.3511 0.1793; Ta 0.0376 0.3167 0.8099; Ta 0.1968 0.3436 0.6887; Ta 0.7018 0.0482 0.8150; Ta 0.7692 0.9039 0.6936; Si 0.8019 0.2057 0.1195; Si 0.4571 0.4213 0.3594; Si 0.0268 0.3398 0.6297; Si 0.1644 0.3889 0.8679; Si 0.7828 0.0982 0.6344; Si 0.7562 0.8301 0.8718; N 0.7156 0.2879 0.3519; N 0.7807 0.1089 0.3047; N 0.5888 0.1803 0.3623; N 0.5624 0.2606 0.1251; N 0.4324 0.4378 0.1701; N 0.6046 0.4397 0.1245; N 0.6989 0.2500 0.1903; N 0.5435 0.3473 0.2887; N 0.1103 0.2059 0.8640; N 0.9476 0.2679 0.8183; N 0.9315 0.4257 0.8648; N 0.1597 0.4599 0.6354; N 0.2701 0.2292 0.6280; N 0.3231 0.3316 0.6835; N 0.0777 0.3281 0.7003; N 0.1437 0.3524 0.7981; N 0.6493 0.1839 0.8249; N 0.5726 0.0676 0.8700; N 0.7937 0.0266 0.8692; N 0.6747 0.9632 0.6331; N 0.9038 0.8443 0.6402; N 0.7617 0.7901 0.6883; N 0.7493 0.0345 0.7053; N 0.7401 0.9119 0.8031; C 0.7231 0.2675 0.4285; C 0.7454 0.3532 0.3179; C 0.7824 0.0251 0.3002; C 0.8704 0.0904 0.3103; C 0.6075 0.1257 0.4285; C 0.5044 0.1913 0.3513; C 0.5912 0.1679 0.1464; C 0.5364 0.2795 0.0551; C 0.3631 0.4133 0.1702; C 0.3909 0.5343 0.1674; C 0.6440 0.4795 0.1554; C 0.5946 0.4746 0.0504; C 0.8608 0.0809 0.1111; C 0.7822 0.2520 0.0250; C 0.8860 0.2366 0.1352; C 0.4611 0.5294 0.3451; C 0.3372 0.4456 0.3629; C 0.4738 0.3798 0.4557; C 0.2103 0.1488 0.8424; C 0.0677 0.1760 0.9344; C 0.9725 0.1746 0.8169; C 0.8501 0.3221 0.8202; C 0.8723 0.4270 0.9395; C 0.9010 0.5142 0.8319; C 0.2083 0.4711 0.5593; C 0.0811 0.5437 0.6667; C 0.3472 0.2143 0.5616; C 0.2538 0.1531 0.6399; C 0.4058 0.2487 0.6884; C 0.3430 0.4048 0.6775; C 0.1011 0.3461 0.5333; C 0.0020 0.2465 0.6264; C 0.9142 0.4472 0.6434; C 0.1349 0.5096 0.8513; C 0.0905 0.3803 0.9636; C 0.2879 0.3233 0.8741; C 0.5558 0.2524 0.8247; C 0.7021 0.2266 0.8287; C 0.5180 0.1179 0.9396; C 0.5229 0.0306 0.8498; C 0.7691 0.0562 0.9452; C 0.8933 0.9839 0.8358; C 0.6830 0.9231 0.5665; C 0.5932 0.0501 0.6456; C 0.9416 0.8085 0.5647; C 0.9764 0.8321 0.6712; C 0.8379 0.6998 0.6827; C 0.6778 0.7869 0.6929; C 0.8839 0.1033 0.6480; C 0.8237 0.0482 0.5385; C 0.6880 0.2156 0.6308; C 0.7193 0.8780 0.9679; C 0.6880 0.7701 0.8799; C 0.8835 0.7466 0.8515; H 0.7961 0.2380 0.4301; H 0.6973 0.2205 0.4552; H 0.6824 0.3285 0.4633; H 0.6991 0.4175 0.3479; H 0.7456 0.3638 0.2586; H 0.8167 0.3311 0.3207; H 0.7158 0.0362 0.2954; H 0.8374 0.9854 0.2511; H 0.7974 0.9834 0.3506; H 0.8867 0.0497 0.3609; H 0.8718 0.1524 0.3133; H 0.9272 0.0518 0.2613; H 0.5526 0.1601 0.4800; H 0.6745 0.1107 0.4353; H 0.6085 0.0617 0.4255; H 0.5118 0.1261 0.3414; H 0.4860 0.2352 0.3036; H 0.4453 0.2204 0.4019; H 0.5334 0.1526 0.1572; H 0.6157 0.1514 0.1971; H 0.6486 0.1228 0.1009; H 0.5965 0.2404 0.0081; H 0.5105 0.3503 0.0405; H 0.4813 0.2626 0.0585; H 0.2998 0.4448 0.2174; H 0.3903 0.3411 0.1753; H 0.3404 0.4356 0.1177; H 0.3644 0.5617 0.1171; H 0.4410 0.5561 0.1665; H 0.3306 0.5656 0.2168; H 0.7168 0.4596 0.1230; H 0.6423 0.4598 0.2142; H 0.6045 0.5531 0.1534; H 0.5482 0.5475 0.0523; H 0.5659 0.4434 0.0268; H 0.6623 0.4625 0.0108; H 0.8933 0.0467 0.1568; H 0.9157 0.0598 0.0575; H 0.8117 0.0577 0.1114; H 0.7280 0.2434 0.0136; H 0.7615 0.3232 0.0203; H 0.8467 0.2172 0.9803; H 0.8586 0.3092 0.1340; H 0.9521 0.2080 0.0907; H 0.9017 0.2119 0.1896; H 0.5288 0.5190 0.3470; H 0.4074 0.5777 0.3894; H 0.4499 0.5604 0.2906; H 0.3194 0.4754 0.3103; H 0.2864 0.4937 0.4082; H 0.3282 0.3857 0.3739; H 0.4744 0.3155 0.4697; H 0.4162 0.4287 0.4980; H 0.5385 0.3725 0.4617; H 0.2405 0.1444 0.8881; H 0.2439 0.1742 0.7921; H 0.2285 0.0800 0.8307; H 0.0849 0.1056 0.9314; H 0.9918 0.2164 0.9491; H 0.0921 0.1810 0.9809; H 0.9312 0.1560 0.8680; H 0.9590 0.1589 0.7682; H 0.0463 0.1317 0.8136; H 0.8359 0.3108 0.7699; H 0.8283 0.3932 0.8220; H 0.8053 0.3059 0.8697; H 0.8688 0.4732 0.9767; H 0.8978 0.3607 0.9655; H 0.8004 0.4501 0.9378; H 0.8265 0.5463 0.8343; H 0.9399 0.5110 0.7727; H 0.9101 0.5579 0.8623; H 0.1607 0.5010 0.5226; H 0.2656 0.4072 0.5344; H 0.2373 0.5160 0.5579; H 0.1029 0.5948 0.6634; H 0.0487 0.5362 0.7260; H 0.0284 0.5693 0.6351; H 0.4099 0.1503 0.5649; H 0.3656 0.2678 0.5542; H 0.3294 0.2112 0.5103; H 0.2405 0.1404 0.5897; H 0.1939 0.1634 0.6879; H 0.3155 0.0918 0.6498; H 0.4639 0.2384 0.6373; H 0.3928 0.1918 0.6948; H 0.4300 0.2488 0.7366; H 0.3639 0.4083 0.7269; H 0.2819 0.4683 0.6732; H 0.4016 0.3970 0.6275; H 0.1121 0.4044 0.5267; H 0.0655 0.3522 0.4912; H 0.1696 0.2864 0.5193; H 0.0648 0.1810 0.6177; H 0.9714 0.2584 0.5795; H 0.9520 0.2430 0.6780; H 0.8651 0.4500 0.6983; H 0.8799 0.4556 0.5997; H 0.9260 0.5048 0.6395; H 0.1780 0.5191 0.7970; H 0.1459 0.5348 0.8958; H 0.0617 0.5518 0.8514; H 0.0162 0.4245 0.9699; H 0.1094 0.3992 0.0068; H 0.1016 0.3119 0.9758; H 0.3135 0.2512 0.8722; H 0.2917 0.3381 0.9279; H 0.3355 0.3397 0.8285; H 0.5199 0.2920 0.8775; H 0.5143 0.2232 0.8191; H 0.5557 0.3003 0.7779; H 0.7068 0.2706 0.7795; H 0.7731 0.1774 0.8302; H 0.6687 0.2696 0.8793; H 0.4486 0.1712 0.9357; H 0.5532 0.1490 0.9541; H 0.5066 0.0740 0.9868; H 0.4576 0.0839 0.8379; H 0.5035 0.9900 0.8965; H 0.5654 0.9875 0.8002; H 0.8050 0.0004 0.9810; H 0.6942 0.0843 0.9714; H 0.7893 0.1075 0.9462; H 0.9102 0.9712 0.7758; H 0.9291 0.9200 0.8640; H 0.9221 0.0268 0.8410; H 0.6185 0.9217 0.5698; H 0.7403 0.8546 0.5588; H 0.6960 0.9618 0.5155; H 0.5958 0.0932 0.5954; H 0.5871 0.0840 0.6935; H 0.5291 0.0448 0.6560; H 0.9820 0.8396 0.5270; H 0.8865 0.8198 0.5403; H 0.9891 0.7358 0.5644; H 0.9483 0.8542 0.7299; H 0.0294 0.7610 0.6698; H 0.0121 0.8698 0.6383; H 0.8251 0.6593 0.7325; H 0.9028 0.6995 0.6783; H 0.8471 0.6653 0.6331; H 0.6852 0.7561 0.6418; H 0.6178 0.8539 0.6994; H 0.6624 0.7460 0.7410; H 0.8669 0.1322 0.7027; H 0.9052 0.1446 0.6041; H 0.9445 0.0366 0.6447; H 0.8431 0.0914 0.4955; H 0.7698 0.0413 0.5247; H 0.8852 0.9822 0.5333; H 0.6262 0.2188 0.6222; H 0.7138 0.2513 0.5840; H 0.6659 0.2519 0.6827; H 0.7652 0.9022 0.9733; H 0.6479 0.9336 0.9810; H 0.7219 0.8260 0.0107; H 0.6150 0.8173 0.8818; H 0.6889 0.7311 0.9326; H 0.7166 0.7240 0.8331; H 0.9099 0.7153 0.7961; H 0.8968 0.6935 0.8941; H 0.9249 0.7785 0.8521"}, "gas": {"Ta2(C3H9NSi)2(NMe2)6": {"search": "The learned potential OrbMol-v2 relaxed 40 shaken starts, with any groups turned, and no other isomer tried. DFT relaxed the shape that it has in the crystal's start, and the potential's lowest. The first ended lower, by 4.4 kJ/mol.", "ligand_atoms_at_bonding_distance": "Ta has 5 N (×2)", "dipole_D": 0.99, "structure_Å": "Ta -1.415 -0.350 0.616; Ta 1.410 0.288 -0.658; Si 1.276 -1.309 2.438; Si -1.226 1.927 -2.018; N -2.271 1.164 1.591; N -2.282 -1.698 1.921; N -2.384 -1.339 -0.870; N 2.149 -1.552 -1.098; N 2.219 0.915 -2.454; N 2.499 1.643 0.320; N 0.476 -0.646 1.042; N -0.465 0.785 -0.947; C -3.708 1.354 1.695; C -1.536 2.173 2.337; C -2.514 -3.109 1.641; C -2.716 -1.414 3.282; C -3.790 -1.711 -0.803; C -1.832 -1.734 -2.157; C 1.462 -2.825 -0.947; C 3.507 -1.779 -1.573; C 2.271 0.122 -3.675; C 2.783 2.230 -2.727; C 1.938 2.778 1.034; C 3.952 1.649 0.349; C 0.718 -3.054 2.881; C 3.145 -1.406 2.197; C 0.965 -0.196 3.931; C -0.683 3.677 -1.562; C -0.832 1.646 -3.839; C -3.107 1.875 -1.878; H -4.044 1.292 2.750; H -4.252 0.593 1.117; H -4.007 2.350 1.313; H -1.684 3.183 1.901; H -0.463 1.947 2.342; H -1.880 2.214 3.391; H -2.146 -3.378 0.641; H -2.003 -3.758 2.379; H -3.595 -3.357 1.697; H -3.798 -1.636 3.414; H -2.542 -0.363 3.544; H -2.176 -2.042 4.021; H -4.374 -1.176 -1.579; H -4.217 -1.469 0.180; H -3.936 -2.797 -0.980; H -1.868 -2.836 -2.287; H -0.790 -1.404 -2.262; H -2.415 -1.290 -2.991; H 1.367 -3.347 -1.922; H 0.458 -2.688 -0.524; H 2.026 -3.502 -0.271; H 4.086 -2.369 -0.834; H 4.031 -0.829 -1.744; H 3.518 -2.351 -2.524; H 1.749 0.627 -4.510; H 1.802 -0.861 -3.527; H 3.320 -0.036 -4.007; H 3.839 2.152 -3.063; H 2.745 2.871 -1.836; H 2.233 2.748 -3.540; H 2.163 2.722 2.119; H 0.850 2.820 0.903; H 2.362 3.731 0.656; H 4.357 2.566 -0.124; H 4.363 0.779 -0.183; H 4.330 1.621 1.391; H -0.259 -3.059 3.384; H 1.452 -3.505 3.571; H 0.649 -3.704 1.995; H 3.417 -2.069 1.361; H 3.597 -0.421 2.011; H 3.606 -1.817 3.112; H 1.363 0.818 3.762; H 1.460 -0.603 4.829; H -0.111 -0.106 4.153; H -0.978 3.930 -0.530; H -1.150 4.416 -2.234; H 0.410 3.796 -1.641; H 0.173 2.002 -4.103; H -1.557 2.204 -4.457; H -0.902 0.584 -4.119; H -3.512 0.891 -2.162; H -3.540 2.625 -2.562; H -3.460 2.108 -0.863"}, "TaC9H27N4Si (the monomer)": {"search": "The learned potential OrbMol-v2 relaxed 40 shaken starts, with its groups turned and its ligands swung about the metal. DFT relaxed the shape that it has in the crystal's start, and the potential's lowest. They ended within 0.3 kJ/mol.", "net_unpaired_electrons": 0, "ligand_atoms_at_bonding_distance": "Ta has 4 N", "dipole_D": 2.66, "structure_Å": "Ta 0.258 -0.318 -0.283; Si -1.571 1.933 1.721; N -0.677 0.834 0.742; N 2.124 -0.457 0.432; N 0.296 0.368 -2.165; N -0.632 -2.111 -0.226; C 2.963 -1.596 0.093; C 2.777 0.439 1.374; C 1.304 -0.100 -3.103; C -0.550 1.401 -2.744; C -0.370 -3.101 -1.260; C -1.637 -2.567 0.723; C -0.409 2.824 2.906; C -2.432 3.206 0.630; C -2.867 0.996 2.716; H 3.905 -1.277 -0.397; H 2.445 -2.286 -0.594; H 3.237 -2.179 0.996; H 3.041 -0.089 2.313; H 2.116 1.279 1.624; H 3.717 0.847 0.950; H 1.960 -0.857 -2.641; H 0.843 -0.556 -4.002; H 1.954 0.731 -3.445; H -1.090 1.021 -3.634; H 0.052 2.274 -3.072; H -1.289 1.746 -2.010; H 0.025 -4.043 -0.830; H 0.367 -2.730 -1.992; H -1.292 -3.351 -1.822; H -2.594 -2.799 0.212; H -1.826 -1.796 1.480; H -1.307 -3.492 1.239; H 0.353 3.398 2.354; H 0.116 2.105 3.556; H -0.957 3.527 3.554; H -1.700 3.769 0.029; H -3.135 2.718 -0.065; H -3.004 3.930 1.232; H -3.561 0.458 2.050; H -3.463 1.678 3.344; H -2.394 0.254 3.379"}}}, "run_times": ["r²SCAN single point on a molecule, to choose its spin, in VASP (84 atoms): 89 s on 32 vCPUs (Intel Xeon).", "rev-vdW-DF2 relaxation of a crystal and its cell in VASP, 2 runs (504 atoms): 2,641 to 11,021 s each on 32 vCPUs (AMD EPYC, Intel Xeon).", "single points on a crystal, up to r²SCAN+rVV10, in VASP (504 atoms): 2,712 s on 32 vCPUs (Intel Xeon).", "single points on a crystal, up to PBE0, in VASP (504 atoms): 8,792 s on 32 vCPUs (Intel Xeon).", "rev-vdW-DF2 single point on a molecule in its crystal's shape, in VASP, 3 runs (84 atoms): 222 to 313 s each on 32 vCPUs (AMD EPYC).", "a search of a molecule's shapes, with the learned potential OrbMol-v2, 3 runs (42 to 84 atoms): 199 to 478 s each on 8 vCPUs (AMD EPYC, Intel Xeon).", "rev-vdW-DF2 relaxation of a molecule in VASP, 2 runs (84 atoms): 1,099 to 1,600 s each on 32 vCPUs (AMD EPYC, Intel Xeon).", "single points on a molecule, up to r²SCAN+rVV10, in VASP (84 atoms): 858 s on 32 vCPUs (AMD EPYC).", "single points on a molecule, up to PBE0, in VASP (84 atoms): 437 s on 32 vCPUs (Intel Xeon).", "r²SCAN single point on a molecule, to choose its spin, in VASP (42 atoms): 75 s on 16 vCPUs (AMD EPYC).", "rev-vdW-DF2 relaxation of a molecule in VASP, 2 runs (42 atoms): 418 to 1,696 s each on 16 vCPUs (AMD EPYC, Intel Xeon).", "single points on a molecule, up to r²SCAN+rVV10, in VASP (42 atoms): 562 s on 16 vCPUs (AMD EPYC).", "single points on a molecule, up to PBE0, in VASP (42 atoms): 542 s on 16 vCPUs (AMD EPYC)."]}